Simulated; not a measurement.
{"formula": "Sb2OSe2", "space_group": "C2/m", "property": "lattice thermal conductivity", "of": {"temperature_K": 300}, "method": {"name": "the phonons' Boltzmann equation with three-phonon, four-phonon and isotope scattering, and wave-like tunnelling between branches, on forces from r²SCAN+rVV10", "program": "The DFT code, phono3py 4.13 and FourPhonon 1.3, with our own scripts for the force constants", "known_error": "In our test of r²SCAN+rVV10 near 300 K on 14 crystals of layers or chains, and none of molecules, it was typically a factor of 1.4 from the measured value, and mostly too high."}, "notes": ["The crystal is taken as perfectly ordered, and any mixing of its elements on one kind of site, as in a solid solution, would usually lower the conductivity, and greatly if their masses differ widely.", "The conductivity is a mean over directions, for the perfect lattice as it is at 0 K, whether or not that survives to this temperature.", "The force constants were fitted to the forces in 142 randomly displaced supercells, with Born charges found by perturbation theory with r²SCAN.", "Across weak bonds the value is the least sure: in three layered crystals, other random supercells moved it by 11 to 24%, and the ratio of the best direction to the worst by up to 37%.", "The strongest bonds set the cubic forces' share, which says little of a loosely held atom.", "The carriers' medians are weighted by the heat that each mode carries, and that of the free path needn't be the product of the other two. These medians follow whichever modes still carry the heat, so more scattering can raise them.", "The carriers' speed along a direction is only its part that way, and the figures that name no direction are of the mean.", "Branches are counted from the lowest at each wavevector.", "The phonons' mesh has 1,050 wavevectors, and a listed mode's share of the heat is that of all its equivalent wavevectors together. The modes nearest Γ also stand for the longer waves that the mesh misses, so their shares, and those of the lowest frequencies, depend on the mesh.", "Tunnelling between branches is in the conductivity, and is left out of the shares of the heat and of the medians.", "An element's sites are numbered in the order in which the structure lists them.", "Wavevectors q are in the reciprocal axes of the conventional cell.", "The values leave out spin–orbit coupling.", "The remaining notes are on the crystal's structure and ground state.", "Without spin–orbit coupling, a narrow gap in r²SCAN+rVV10 of a compound of Sb, Te, Hg or Tl can be too wide as well as too narrow."], "caution": "Some of these results are doubtful; see the notes after them.", "structure": {"cell": {"a": 11.375, "b": 4.106, "c": 10.528, "beta": 103.53}, "sites": [["Sb", "4i", 0.1144, 0, 0.3786], ["Sb", "4i", 0.2009, 0, 0.8713], ["O", "4i", 0.2587, 0, 0.0677], ["Se", "4i", 0.3462, 0, 0.413], ["Se", "4i", 0.413, 0, 0.8119]], "relaxed_in": "r²SCAN+rVV10", "starting_structure": "a calculated one, made by putting other elements into a structure from the Materials Project or the Crystallography Open Database and relaxing it with the learned potential PET-OMat"}, "values": {"conductivity_W_per_m_K": 2.1, "conductivity_by_axis_W_per_m_K": {"a": 0.9, "b": 4.5, "c": 1.0}, "principal_conductivities_W_per_m_K": [0.83, 1.1, 4.5], "isotopically_pure_conductivity_W_per_m_K": 2.2, "conductivity_in_100_nm_grains_W_per_m_K": 1.7, "conductivity_by_axis_within_one_100_nm_grain_W_per_m_K": {"a": 0.61, "b": 3.9, "c": 0.72}, "frequency_below_which_heat_is_carried_in_100_nm_grains_cm-1": {"50%": 48, "90%": 338}, "percent_of_heat_by_the_lowest_three_branches_in_100_nm_grains": 51, "lattice_thermal_diffusivity_mm2_per_s": 1.3, "isochoric_heat_capacity_MJ_per_m3_K": 1.59, "heat_carriers": {"median_free_path_nm": 15, "median_speed_km_per_s": 1.9, "median_lifetime_ps": 8.8, "percent_of_heat_capacity_that_carries_half_the_heat": 2.4}, "heat_carriers_along_the_best_direction": {"median_speed_km_per_s": 1.9, "median_lifetime_ps": 5.3, "percent_of_heat_capacity_that_carries_half_the_heat": 3.4}, "heat_carriers_along_the_worst_direction": {"median_speed_km_per_s": 1.1, "median_lifetime_ps": 23, "percent_of_heat_capacity_that_carries_half_the_heat": 0.23}, "frequency_below_which_heat_is_carried_cm-1": {"50%": 41, "90%": 285}, "percent_of_heat_by_frequency_cm-1": {"0 to 50": 62, "50 to 100": 17, "100 to 150": 3, "150 to 200": 4, "200 to 250": 3, "250 to 300": 2, "300 to 350": 2, "350 to 400": 1, "400 to 450": 2, "over 450": 4}, "percent_of_heat_by_branch": {"1": 24, "2": 20, "3": 17, "4": 5, "5": 3, "6": 3, "7 to 30": 29}, "modes_that_carry_the_most_heat": [{"branch": 3, "at": "q = (0, 0, 1/7)", "equivalent_wavevectors": 2, "frequency_cm-1": 14, "speed_km_per_s": 2.9, "lifetime_ps": 78, "percent_of_heat": 1.7}, {"branch": 2, "at": "q = (0, 1/15, 0)", "equivalent_wavevectors": 2, "frequency_cm-1": 15, "speed_km_per_s": 2.7, "lifetime_ps": 62, "percent_of_heat": 1.5}, {"branch": 3, "at": "q = (1/5, 1/15, 0)", "equivalent_wavevectors": 4, "frequency_cm-1": 26, "speed_km_per_s": 3.6, "lifetime_ps": 18, "percent_of_heat": 1.4}, {"branch": 3, "at": "q = (1/5, 1/15, −1/7)", "equivalent_wavevectors": 4, "frequency_cm-1": 31, "speed_km_per_s": 3.7, "lifetime_ps": 17, "percent_of_heat": 1.3}, {"branch": 3, "at": "q = (1/5, 0, 0)", "equivalent_wavevectors": 2, "frequency_cm-1": 17, "speed_km_per_s": 2.8, "lifetime_ps": 46, "percent_of_heat": 1.2}, {"branch": 3, "at": "q = (1/5, 0, −1/7)", "equivalent_wavevectors": 2, "frequency_cm-1": 18, "speed_km_per_s": 2.6, "lifetime_ps": 56, "percent_of_heat": 1.2}, {"branch": 3, "at": "q = (0, 1/15, 1/7)", "equivalent_wavevectors": 4, "frequency_cm-1": 29, "speed_km_per_s": 3.9, "lifetime_ps": 15, "percent_of_heat": 1.2}, {"branch": 2, "at": "q = (0, 0, 1/7)", "equivalent_wavevectors": 2, "frequency_cm-1": 12, "speed_km_per_s": 2.5, "lifetime_ps": 63, "percent_of_heat": 1.0}], "heat_capacity_weighted_anharmonic_linewidth_percent_of_frequency": 5.4, "cubic_forces_at_classical_thermal_displacements_percent_of_harmonic": 17, "four_phonon_percent_of_heat_carrying_phonons_scattering": 12, "tunnelling_percent_of_conductivity": 10}, "ground_state": {"method": "r²SCAN+rVV10", "program": "dft", "energy_above_hull_meV_per_atom": 6, "magnetic_order": "none"}, "notes_on_the_results": {"notes": ["The direction of the lowest principal value lies 20° from the normal to b and c.", "The conductivity would be 16% higher without four-phonon scattering, and 3% lower in the relaxation-time approximation.", "Our own correction for the longest sound waves, which phono3py's mesh samples poorly, gives 8% of the conductivity.", "The grains' walls are taken to scatter every phonon. The conductivity in grains includes 0.21 W/(m K) of tunnelling, which was calculated again with the walls' scattering added to the modes' widths. The values by axis within one grain include tunnelling.", "Tunnelling isn't calculated again for the mean values without four-phonon scattering and with one isotope of each element, but is held at 0.21 W/(m K).", "By the fitted force constants, the lowest optical mode at Γ is 40 cm⁻¹, moving the atoms mostly along b, with 95% of its kinetic energy on Sb (95% on Sb1); and the lowest mode of the waves that double the cell, at q = (0, 0, 1/2), is 20 cm⁻¹, moving the atoms mostly along a, with 59% of its kinetic energy on Sb (48% on Sb2 and 10% on Sb1) and 33% on Se (28% on Se2). Under 40 cm⁻¹ the fit can be off by tens of cm⁻¹, and can hide a weak instability. A mode can be low because its atoms are heavy, so these shares needn't show which atom is held most loosely.", "At 300 K its phonons are strongly damped. Heat then also shifts their frequencies, which is left out, and can change the value by a third or more.", "A separate calculation of its harmonic spectrum, by frozen waves, found no imaginary mode at its own wavevectors."]}, "run_times": {"this_property": ["Drawing of randomly displaced supercells: 2 s on 4 vCPUs (AMD EPYC).", "r²SCAN+rVV10 single point, 120 runs: from 9 s (30 atoms, 12 k-points) to 42 s (50 atoms, 24 k-points) on 16 vCPUs (AMD EPYC), summing to 31 min.", "r²SCAN+rVV10 single point, 26 runs (30 atoms): from 23 s to 30 s (both of those: 2×2×2 k-mesh) on 4 vCPUs (AMD EPYC), summing to 11 min.", "r²SCAN DFPT permittivity and Born charges with their ground state (10 atoms, 96 k-points, further k-points of its own for the field's response): 49 s on 16 vCPUs (AMD EPYC).", "phono3py and FourPhonon, phonon Boltzmann transport with three-phonon scattering and randomly sampled four-phonon processes, after a fit of force constants to given forces (10 atoms, 1,050 three-phonon q-points): 4.2 min on 16 vCPUs (AMD EPYC).", "Together these used 10 vCPU-hours."]}}